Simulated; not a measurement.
{"formula": "Zn3Al2SeS5", "space_group": "R3", "property": "Seebeck coefficient against doping and temperature", "of": {"carriers": "holes"}, "method": {"name": "Boltzmann equation at a constant relaxation time, on r²SCAN's bands with spin–orbit coupling", "program": "The DFT code and BoltzTraP2 26.3.1", "known_error": "In our only tests with gaps over 1 eV in r²SCAN, on three oxides and TiCoSb, whose gaps reach 2.2 eV, it fell short of all 14 measured coefficients, typically by a third."}, "notes": ["BoltzTraP2 interpolated the bands from 162 k-points that symmetry leaves distinct, and misses further points near the edges by about 1 meV.", "Each mass is that of one parabolic band with as many holes and the same conductivity or Seebeck coefficient.", "The values without an axis are for grains of all orientations side by side.", "While one sign of carrier conducts, the coefficient depends on how the relaxation time changes with energy, and not on its length. The second set of values has scattering in proportion to the density of states, which in doped crystals missed measurements by more, nearly always falling short, and sometimes had the wrong sign.", "The highest power factor is sought among the dopings of 10¹⁷ to 10²¹ per cm³ that give the coefficient the carriers' own sign, and leave the Fermi level within 0.5 eV of the gap.", "Doping only moves the Fermi level in the static crystal's bands, which is crude at 10²¹ per cm³. Phonon drag and polarons are left out, and whether the crystal can be so doped or so heated isn't calculated.", "The remaining notes are on the crystal's structure and ground state.", "The gap in r²SCAN is typically 20 to 30% too narrow, by our tests."], "structure": {"cell": {"a": 6.637, "c": 18.379}, "sites": [["Zn", "9b", 0.0062, 0.3238, 0], ["Al", "3a", 0, 0, 0.165], ["Al", "3a", 0, 0, 0.5028], ["Se", "3a", 0, 0, 0.9435], ["S", "3a", 0, 0, 0.2894], ["S", "3a", 0, 0, 0.6277], ["S", "9b", 0.0244, 0.336, 0.1271]], "relaxed_in": "r²SCAN", "starting_structure": "a calculated one, made by putting other elements into a structure from the Materials Project or the Crystallography Open Database and relaxing it with the learned potential PET-OMat"}, "values": {"net_doping_per_cm3": [1e+18, 1e+19, 1e+20, 1e+21], "seebeck_coefficient_microvolt_per_K": {"300 K": [606, 409, 217, 60], "600 K": [685, 486, 290, 106], "900 K": [726, 528, 330, 139]}, "seebeck_coefficient_with_scattering_by_density_of_states_microvolt_per_K": {"300 K": [561, 363, 175, 35], "600 K": [643, 445, 250, 72], "900 K": [686, 488, 291, 102]}, "seebeck_coefficient_by_axis_microvolt_per_K": {"a": {"300 K": [619, 421, 230, 72], "600 K": [702, 504, 307, 122], "900 K": [746, 548, 351, 160]}, "c": {"300 K": [602, 404, 212, 54], "600 K": [678, 479, 283, 99], "900 K": [717, 518, 321, 129]}}, "conductivity_over_relaxation_time_1e18_per_ohm_m_s": {"300 K": [0.021, 0.21, 2.1, 18], "600 K": [0.019, 0.19, 1.8, 16], "900 K": [0.016, 0.16, 1.6, 14]}, "conductivity_over_relaxation_time_by_axis_1e18_per_ohm_m_s": {"a": {"300 K": [0.0079, 0.079, 0.79, 8.3], "600 K": [0.008, 0.08, 0.8, 7.8], "900 K": [0.0076, 0.076, 0.76, 7.3]}, "c": {"300 K": [0.047, 0.47, 4.6, 37], "600 K": [0.04, 0.4, 3.9, 33], "900 K": [0.034, 0.34, 3.3, 28]}}, "fermi_level_below_the_valence_band_top_eV": {"300 K": [-0.12, -0.06, 0.0, 0.14], "600 K": [-0.3, -0.18, -0.05, 0.12], "900 K": [-0.49, -0.31, -0.13, 0.09]}, "conductivity_mass_in_electron_masses": {"300 K": [1.3, 1.3, 1.4, 1.6], "600 K": [1.5, 1.5, 1.5, 1.7], "900 K": [1.7, 1.7, 1.7, 2.0]}, "seebeck_mass_in_electron_masses": {"300 K": [2.4, 2.4, 2.4, 2.0], "600 K": [2.2, 2.2, 2.2, 1.9], "900 K": [2.0, 2.0, 2.0, 1.8]}, "highest_power_factor_over_relaxation_time_1e10_W_per_m_K2_s": {"300 K": 11, "600 K": 22, "900 K": 29}, "doping_at_that_power_factor_per_cm3": {"300 K": 2e+20, "600 K": 4e+20, "900 K": 6e+20}, "seebeck_coefficient_at_that_power_factor_microvolt_per_K": {"300 K": 153, "600 K": 170, "900 K": 176}, "gap_of_these_bands_eV": 2.87}, "ground_state": {"method": "r²SCAN", "program": "dft", "energy_above_hull_meV_per_atom": 28, "magnetic_order": "none"}, "notes_on_the_results": {"notes": ["The bands have a gap of 2.87 eV, against a gap of 2.90 eV without spin–orbit coupling.", "Within 0.3 eV of their top, the valence bands have maxima at a point near k = (0.17, −0.01, 0.01) (one valley, in one spin–orbit branch), at a point near k = (0.17, −0.01, 0.01) (one valley, in one spin–orbit branch, 0.04 eV lower) and at Γ (one valley, 0.26 eV lower). Here k is in the reciprocal axes of the conventional cell. Valleys with a barrier of under 15 meV between them count as one. Where the coupling parts the spins, a valley that is named for a point may lie beside it."]}, "run_times": {"this_property": ["r²SCAN+SOC single point with band energies, 3 runs (11 atoms, 50 k-points): from 11 s (bands at 27 k-points) to 46 s (bands at 132 k-points) on 16 vCPUs, summing to 89 s.", "BoltzTraP2, band interpolation and Boltzmann transport (11 atoms, 12 bands, 162 irreducible k-points): 8 s on 4 vCPUs (Intel Xeon).", "BoltzTraP2, band interpolation and search for valleys (11 atoms, 12 bands, 162 irreducible k-points): 3 s on 4 vCPUs (Intel Xeon).", "Together these used 24 vCPU-minutes."]}}